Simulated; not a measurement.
{"formula": "Rh2IrPt2", "space_group": "Immm", "property": "relaxed structure and formation energy", "method": {"name": "r²SCAN", "program": "dft", "known_error": "On alloys and other crystals with few anions or none in our tests, it missed measured formation enthalpies by 0.05 eV per atom and volumes by 1.5% on average. Its competing phases and elements may have used any of our builds. Put on one zero, their energies agreed within 0.13 meV per atom in nine of ten, but about one magnetic run in fifty ended in another state."}, "notes": ["A learned potential took the relaxation's first steps, and DFT finished it. No distortion of lower symmetry was looked for, except any that an order of spins or orbitals brings, so the crystal may be unstable against one.", "The values with spin–orbit coupling rest on a further run, with no atom moved. All the others leave it out.", "The hull is built from a list of measured and predicted phases of these elements, in the same method. Most of those were relaxed by a learned potential and then loosely by DFT, which in a few left the potential's cell as it was.", "In our tests the cohesive energies of 22 transition metals missed by 0.4 eV per atom on average, and a compound carries its elements' errors in proportion.", "The states at the Fermi level are averaged over about 0.1 eV.", "The formation energy is relative to fcc Rh, fcc Ir and fcc Pt.", "Our list of phases has no other structure of this formula, so none was compared."], "structure": {"cell": {"a": 2.726, "b": 3.858, "c": 13.72}, "sites": [["Rh", "4i", 0, 0, 0.4039], ["Ir", "2a", 0, 0, 0], ["Pt", "4i", 0, 0, 0.1976]], "relaxed_in": "r²SCAN", "before_relaxation": {"source": "a calculated one from the Alexandria database", "space_group": "Immm", "cell": {"a": 2.75, "b": 3.89, "c": 13.846}, "sites": [["Rh", "4i", 0, 0, 0.4036], ["Ir", "2a", 0, 0, 0], ["Pt", "4i", 0, 0, 0.1978]]}}, "values": {"formation_energy_eV_per_atom": -0.022, "energy_above_hull_meV_per_atom": 18, "cohesive_energy_eV_per_atom": 5.9, "band_gap_eV": 0.0, "states_at_fermi_level_per_eV_per_atom": 1.31, "unenhanced_sommerfeld_coefficient_mJ_per_K2_per_mol_of_atoms": 3.09, "density_g_per_cm3": 18.14, "volume_Å3_per_atom": 14.43, "magnetic_order": "none", "formation_energy_with_spin_orbit_eV_per_atom": -0.028, "band_gap_with_spin_orbit_eV": 0.0, "states_at_fermi_level_with_spin_orbit_per_eV_per_atom": 1.33, "dimensions_of_bonding": 3, "is_polar": false, "nearest_neighbours_Å": {"Rh–Rh": 2.64, "Ir–Pt": 2.71, "Rh–Ir": 2.71}, "neighbours": {"Rh": "3 Rh (1 at 2.64 and 2 at 2.73 Å), 4 Ir at 2.71 Å and 5 Pt (4 at 2.74 and 1 at 2.83 Å) [cuboctahedron]", "Ir": "8 Rh at 2.71 Å, 2 Pt at 2.71 Å and 2 Ir at 2.73 Å [cuboctahedron]", "Pt": "1 Ir at 2.71 Å, 6 Pt (2 at 2.73 and 4 at 2.77 Å) and 5 Rh (4 at 2.74 and 1 at 2.83 Å) [cuboctahedron]"}, "lowest_mixture_of_other_formulas": [{"formula": "Rh2IrPt", "space_group": "P4/mmm", "share_of_atoms": 0.677, "formation_energy_eV_per_atom": -0.05, "structure_is_from": "our own calculations"}, {"formula": "RhPt4", "space_group": "I4/m", "share_of_atoms": 0.288, "formation_energy_eV_per_atom": -0.02, "structure_is_from": "Alexandria"}, {"formula": "RhIr8", "space_group": "I4/mmm", "share_of_atoms": 0.035, "formation_energy_eV_per_atom": -0.012, "structure_is_from": "Alexandria"}], "energy_above_that_mixture_meV_per_atom": 18}, "notes_on_the_results": {"notes": ["No lower state came from starting with parallel or opposed spins."]}, "run_times": {"relaxation_and_ground_state": ["The learned potential PET-MAD, first guess at the structure, which DFT may not use (5 atoms): 11 s on 4 vCPUs (AMD EPYC).", "r²SCAN single point, 12 runs (5 atoms): from 9 s (480 k-points, light settings) to 22 s (480 k-points, spin-polarised, light settings) on 4 vCPUs (AMD EPYC), summing to 3.2 min.", "r²SCAN single point, 4 runs (10 atoms, 240 k-points, spin-polarised, light settings): 10 to 16 s each on 16 vCPUs (AMD EPYC), summing to 52 s.", "r²SCAN relaxation (5 atoms, 560 k-points, 5 steps): 18 s on 4 vCPUs (AMD EPYC).", "r²SCAN relaxation (5 atoms, 1,280 k-points, 3 steps): 10 s on 16 vCPUs (AMD EPYC).", "r²SCAN single point with band energies (5 atoms, 560 k-points, bands at 535 k-points): 26 s on 4 vCPUs (AMD EPYC).", "r²SCAN single point with density of states (5 atoms, 384 k-points, 3,072-point k-mesh for the density of states): 28 s on 4 vCPUs (AMD EPYC).", "r²SCAN+SOC single point with density of states (5 atoms, 384 k-points, 3,072-point k-mesh for the density of states): 25 s on 16 vCPUs (AMD EPYC).", "Together these used 41 vCPU-minutes."]}}